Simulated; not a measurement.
{"formula": "TiRhSb", "space_group": "F-43m", "property": "elastic stiffness", "method": {"name": "r²SCAN, from the stresses under strains of about 1% with the atoms relaxed, at 0 K", "program": "dft", "known_error": "In our tests of r²SCAN on semiconductors and insulators without moments, the bulk modulus was typically 6% from the measured one (167 crystals), and the shear modulus 4%, mostly too high (57)."}, "notes": ["The constants are the independent ones, in Voigt's notation.", "The first three moduli are a polycrystal's, as Hill's means of Reuss's and Voigt's bounds, and they give the sound speeds and the Debye temperature. The hydrostatic bulk modulus is a single crystal's, in the limit of zero pressure. The minimum conductivity is Cahill's estimate of what vibrations alone would carry in the same solid fully disordered, at high temperature, and isn't the crystal's.", "An elastically stable crystal can still have unstable vibrations.", "The values leave out spin–orbit coupling."], "caution": "The crystal's structure or ground state is in some doubt; see the notes after the results.", "structure": {"cell": {"a": 6.105}, "sites": [["Ti", "4a", 0, 0, 0], ["Rh", "4c", 0.25, 0.25, 0.25], ["Sb", "4b", 0.5, 0.5, 0.5]], "relaxed_in": "r²SCAN", "starting_structure": "a calculated one from the Materials Cloud three-dimensional crystals database, as copied in the data set Massive Atomic Diversity"}, "values": {"bulk_modulus_GPa": 155, "shear_modulus_GPa": 62.0, "young_modulus_GPa": 164, "poisson_ratio": 0.32, "elastically_stable": true, "elastic_constants_GPa": {"C11": 230, "C12": 118, "C44": 66.3}, "density_g_per_cm3": 7.96, "hydrostatic_bulk_modulus_GPa": 155, "bulk_modulus_bounds_GPa": [155, 155], "shear_modulus_bounds_GPa": [61.7, 62.2], "universal_anisotropy_index": 0.04, "bulk_over_shear_modulus": 2.5, "young_moduli_along_x_y_z_GPa": [150, 150, 150], "linear_compressibilities_along_x_y_z_per_TPa": [2.15, 2.15, 2.15], "longitudinal_sound_speed_km_per_s": 5.46, "transverse_sound_speed_km_per_s": 2.79, "mean_sound_speed_km_per_s": 3.13, "debye_temperature_K": 349, "minimum_lattice_thermal_conductivity_W_per_m_K": 0.86}, "ground_state": {"method": "r²SCAN", "program": "dft", "energy_above_hull_meV_per_atom": 0, "magnetic_order": "none"}, "notes_on_the_results": {"notes": ["The remaining notes are on the crystal's structure and ground state.", "Without spin–orbit coupling, a narrow gap in r²SCAN of a compound of Sb, Te, Hg or Tl can be too wide as well as too narrow."]}, "run_times": {"this_property": ["r²SCAN relaxation in a fixed cell for the elastic constants, 2 runs (3 atoms, 1,024 k-points): 32 s (5 steps) and 38 s (4 steps) on 4 vCPUs (AMD EPYC)."]}}